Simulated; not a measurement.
{"formula": "MgZnSe2", "space_group": "Pmn2_1", "property": "Seebeck coefficient against doping and temperature", "of": {"carriers": "electrons"}, "method": {"name": "Boltzmann equation at a constant relaxation time, on HSE06's bands with spin–orbit coupling, as our own script fitted them to its levels and r²SCAN's", "program": "The DFT code and BoltzTraP2 26.3.1"}, "notes": ["BoltzTraP2 interpolated the bands from 122 k-points that symmetry leaves distinct, and misses further points near the edges by about 1 meV.", "Each mass is that of one parabolic band with as many electrons and the same conductivity or Seebeck coefficient.", "The values without an axis are for grains of all orientations side by side.", "While one sign of carrier conducts, the coefficient depends on how the relaxation time changes with energy, and not on its length. The second set of values has scattering in proportion to the density of states, which in doped crystals missed measurements by more, nearly always falling short, and sometimes had the wrong sign.", "The highest power factor is sought among the dopings of 10¹⁷ to 10²¹ per cm³ that give the coefficient the carriers' own sign, and leave the Fermi level within 0.5 eV of the gap.", "Doping only moves the Fermi level in the static crystal's bands, which is crude at 10²¹ per cm³. Phonon drag and polarons are left out, and whether the crystal can be so doped or so heated isn't calculated.", "The remaining notes are on the crystal's structure and ground state.", "The gap in r²SCAN+rVV10 is typically 20 to 30% too narrow, by our tests."], "caution": "Some of these results are doubtful; see the notes after them.", "values": {"net_doping_per_cm3": [1e+18, 1e+19, 1e+20, 1e+21], "seebeck_coefficient_microvolt_per_K": {"300 K": [-271, -105, -27, null], "600 K": [-361, -176, -54, null], "900 K": [-416, -225, -79, null]}, "seebeck_coefficient_with_scattering_by_density_of_states_microvolt_per_K": {"300 K": [-223, -71, -11, null], "600 K": [-309, -130, -23, null], "900 K": [-360, -172, -36, null]}, "seebeck_coefficient_by_axis_microvolt_per_K": {"a": {"300 K": [-272, -105, -28, null], "600 K": [-361, -176, -55, null], "900 K": [-416, -226, -83, null]}, "b": {"300 K": [-272, -105, -27, null], "600 K": [-361, -176, -53, null], "900 K": [-415, -225, -79, null]}, "c": {"300 K": [-271, -105, -26, null], "600 K": [-361, -175, -52, null], "900 K": [-415, -224, -76, null]}}, "conductivity_over_relaxation_time_1e18_per_ohm_m_s": {"300 K": [0.16, 1.5, 12, null], "600 K": [0.15, 1.4, 12, null], "900 K": [0.14, 1.4, 12, null]}, "conductivity_over_relaxation_time_by_axis_1e18_per_ohm_m_s": {"a": {"300 K": [0.16, 1.6, 13, null], "600 K": [0.16, 1.5, 13, null], "900 K": [0.15, 1.5, 12, null]}, "b": {"300 K": [0.14, 1.4, 11, null], "600 K": [0.14, 1.3, 11, null], "900 K": [0.13, 1.3, 11, null]}, "c": {"300 K": [0.16, 1.6, 12, null], "600 K": [0.15, 1.5, 12, null], "900 K": [0.15, 1.4, 12, null]}}, "fermi_level_above_the_conduction_band_bottom_eV": {"300 K": [-0.01, 0.09, 0.39, null], "600 K": [-0.08, 0.06, 0.38, null], "900 K": [-0.18, 0.02, 0.37, null]}, "conductivity_mass_in_electron_masses": {"300 K": [0.18, 0.19, 0.23, null], "600 K": [0.19, 0.2, 0.24, null], "900 K": [0.2, 0.2, 0.24, null]}, "seebeck_mass_in_electron_masses": {"300 K": [0.17, 0.18, 0.19, null], "600 K": [0.18, 0.18, 0.2, null], "900 K": [0.18, 0.18, 0.2, null]}, "highest_power_factor_over_relaxation_time_1e10_W_per_m_K2_s": {"300 K": 1.7, "600 K": 4.6, "900 K": 8.3}, "doping_at_that_power_factor_per_cm3": {"300 K": 6e+18, "600 K": 2e+19, "900 K": 3e+19}, "seebeck_coefficient_at_that_power_factor_microvolt_per_K": {"300 K": -135, "600 K": -136, "900 K": -137}, "gap_of_these_bands_eV": 2.89}, "structure": {"cell": {"a": 4.079, "b": 7.131, "c": 6.657}, "sites": [["Mg", "2a", 0, 0.0864, 0], ["Zn", "2a", 0, 0.4209, 0.499], ["Se", "2a", 0, 0.0958, 0.6168], ["Se", "2a", 0, 0.4262, 0.129]], "relaxed_in": "r²SCAN+rVV10", "starting_structure": "a calculated one from the Alexandria database"}, "ground_state": {"method": "r²SCAN+rVV10", "program": "dft", "energy_above_hull_meV_per_atom": 27, "magnetic_order": "none"}, "notes_on_the_results": {"notes": ["The bands are r²SCAN's, corrected by a fit to HSE06's own levels at 40 k-points. Near the edges the fit misses a point that is left out of it by about 2 meV, on average.", "The bands have a gap of 2.89 eV, against a gap of 2.45 eV in r²SCAN with spin–orbit coupling.", "Within 0.3 eV of their bottom, the conduction bands have minima at Γ (one valley).", "A null Seebeck coefficient at one doping is where the Fermi level would lie over 0.5 eV beyond the gap, which wasn't calculated."], "on_the_method": {"known_error": "In our only tests with gaps over 1 eV in r²SCAN, on three oxides and TiCoSb, whose gaps reach 2.2 eV, it fell short of all 14 measured coefficients, typically by a third."}}, "run_times": {"this_property": ["r²SCAN single point, 2 runs (8 atoms): 9 s (54 k-points) and 15 s (192 k-points) on 4 vCPUs (AMD EPYC).", "r²SCAN single point with band energies, 2 runs (8 atoms, 54 k-points): 8 s (bands at 4 k-points) and 14 s (bands at 87 k-points) on 4 vCPUs (AMD EPYC).", "r²SCAN+SOC single point with band energies, 3 runs (8 atoms, 54 k-points): from 15 s (bands at 25 k-points) to 25 s (bands at 48 k-points) on 16 vCPUs (AMD EPYC), summing to 63 s.", "r²SCAN+SOC single point with band energies, 4 runs (8 atoms, 54 k-points): from 23 s (bands at 4 k-points) to 32 s (bands at 10 k-points) on 4 vCPUs (AMD EPYC), summing to 1.9 min.", "Gaussian-process model of a hybrid's correction to the bands, 3 runs: 2 s each on 4 vCPUs (AMD EPYC), summing to 6 s.", "HSE06+SOC single point with band energies, 2 runs (8 atoms, 24 k-points, light settings): 2.3 min (bands at 12 k-points) and 3.6 min (bands at 18 k-points) on 16 vCPUs (AMD EPYC).", "BoltzTraP2, band interpolation and Boltzmann transport (8 atoms, 16 bands, 122 irreducible k-points): 16 s on 4 vCPUs (AMD EPYC).", "BoltzTraP2, band interpolation and search for valleys (8 atoms, 16 bands, 122 irreducible k-points): 11 s on 4 vCPUs (AMD EPYC).", "Together these used 2.1 vCPU-hours."]}}